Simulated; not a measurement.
{"formula": "NaPrFeH6", "space_group": "P3m1", "property": "refractive index and optical absorption", "method": {"name": "r²SCAN by independent particles, moved to HSE06's gap, without excitons, local fields, phonons or spin–orbit coupling", "program": "our DFT code"}, "notes": ["The onsets share the error of HSE06's gap. In our tests on eight compounds of Cr, Fe, Co or Ni without moments, HSE06's gap was always wider than the measured one, by 0.5 to 2.3 eV, about as much as it lay above plain r²SCAN's.", "The remaining notes are on the crystal's structure and ground state.", "Pr is calculated as trivalent, with its 4f electrons held in the core, so their moment and levels are left out. Its PAW file is pslibrary's, regenerated with an added f projector that was set by agreement with VASP.", "The gap in r²SCAN is typically 20 to 30% too narrow, by our tests.", "r²SCAN puts the magnetic metals Cr, Fe and Co too low in energy beside many of their compounds, so this crystal's energy above the hull may be too high."], "caution": "Some of these results are doubtful; see the notes after them.", "values": {"refractive_index_at_long_wavelengths": 2.23, "electronic_permittivity": 4.98, "refractive_index_at_589_nm": 2.33, "refractive_index_at_589_nm_by_polarisation": {"across c": 2.38, "along c": 2.23}, "birefringence_at_long_wavelengths": 0.126, "birefringence_at_589_nm": 0.146, "abbe_number": 16, "onset_of_direct_absorption_at_1_per_μm_eV": 3.31, "onset_above_band_gap_eV": 0.35, "onset_of_direct_absorption_at_10_per_μm_eV": 3.76, "direct_absorption_at_589_nm_per_μm": 0, "efficiency_of_an_ideal_solar_cell_0.5_μm_thick_by_direct_absorption_percent": 2.3}, "structure": {"cell": {"a": 4.793, "c": 4.23}, "sites": [["Na", "1a", 0, 0, 0], ["Pr", "1b", "1/3", "2/3", 0.498], ["Fe", "1c", "2/3", "1/3", 0.7734], ["H", "3d", 0.5042, 0.4958, 0.9898], ["H", "3d", 0.8228, 0.1772, 0.5549]], "relaxed_in": "r²SCAN", "starting_structure": "a calculated one from the Alexandria database"}, "ground_state": {"method": "r²SCAN", "program": "our DFT code", "energy_above_hull_meV_per_atom": 5, "magnetic_order_without_4f_moments": "none"}, "notes_on_the_results": {"notes": ["The shift to HSE06's gap, of 1.76 eV, is probably set by d or f levels. It would then be false for the other transitions, and this spectrum far from the real one.", "Every transition is moved up by 1.76 eV, which makes the least direct gap 2.97 eV, as in HSE06. That is also its band gap.", "The transition across r²SCAN's least direct gap, at H, is forbidden or nearly so: its Kane energy 2|p|²/m is under 0.01 eV. No transition at that point up to 3.0 eV higher has a mean Kane energy of 1 eV.", "Direct absorption that is under 1 per μm, but can still matter in a thick piece, begins at the least direct gap of 2.97 eV.", "The polarisations' onsets lie close together: their spread, from where one reaches 1 per μm to where all do, is 0.02 eV.", "Up to 10 eV, the mean ε₂, smoothed by 0.1 eV, has peaks of 3.0 at 4.0 eV, 12 at 7.3 eV and 7.6 at 8.3 eV.", "Sunlight (AM1.5G) offers 2.0 mA/cm² above the band gap of 2.97 eV, of which a film 500 nm thick on a mirror, with no reflection at its front, absorbs 1.0. With only the radiative loss of a perfect absorber with that gap, a film's efficiency would be 2.3%. That is as uncertain as the absorption near the edge.", "The shift exceeds the gap that it corrects, so the strength of the absorption near the edge is uncertain. The 4f electrons of Pr are held in the core, so every transition from or to them is missing, and the real crystal can absorb light below these onsets.", "If this gap lies between the filled and the empty d levels of Fe, HSE06 may overstate it, since in pyrite it sets such levels over 1 eV farther apart than GW does (Zhang and Jiang, 2021, Front. Chem. 9, 747972). The onsets would then be too high, and the index too low."], "on_the_method": {"known_error": "In our test on pyrite, in which so large a shift was set by d levels, this method put the edge of absorption over 1 eV too high."}}, "run_times": {"this_property": ["Our DFT code, HSE06 single point with band energies (9 atoms, 243 k-points, bands at 5 k-points): 90 s on 16 vCPUs (Intel Xeon).", "Our DFT code, r²SCAN single point with independent-particle optics (9 atoms, 243 k-points, 53 bands, k·p interpolation between the k-points): 13 s on 4 vCPUs (AMD EPYC).", "Our DFT code, r²SCAN single point with independent-particle optics (9 atoms, 243 k-points, 1 k-point for the optics, 22 empty bands): 4 s on 4 vCPUs (AMD EPYC).", "Together these used 25 vCPU-minutes."]}}